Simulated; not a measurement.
{"formula": "La2Bi4O9", "space_group": "C2", "property": "band gap", "method": {"name": "HSE06, without phonons or spin–orbit coupling, but for the values that name the coupling", "program": "dft", "known_error": "In our tests on 150 semiconductors to which it gave 1 to 4 eV, HSE06 missed the measured gap by 0.3 eV on average, and was up to about 1 eV too narrow in ionic ones."}, "notes": ["The change that spin–orbit coupling makes to the gap is from HSE06 made self-consistent with it.", "In our tests on 16 gaps under 4 eV, HSE06 with the coupling was 0.2 eV narrower than measured on average, and it can be 1 eV narrower in an ionic crystal.", "Coordinates of k are in the reciprocal axes of the conventional cell."], "structure": {"cell": {"a": 18.259, "b": 4.041, "c": 6.92, "beta": 97.52}, "sites": [["La", "4c", 0.2437, 0, 0.751], ["Bi", "4c", 0.0774, 0.5328, 0.8745], ["Bi", "4c", 0.0857, 0.997, 0.347], ["O", "2a", 0, 0.9271, 0], ["O", "4c", 0.1024, 0.9452, 0.6813], ["O", "4c", 0.1066, 0.5106, 0.2102], ["O", "4c", 0.1959, 0.4992, 0.9106], ["O", "4c", 0.2016, 0.0071, 0.3874]], "relaxed_in": "r²SCAN", "starting_structure": "a calculated one from the Alexandria database"}, "values": {"band_gap_eV": 2.56, "gap_type": "indirect", "valence_top_at": "zone-boundary point k = (0.5, 0.5, 0)", "conduction_bottom_at": "zone-boundary point k = (0.5, 0.5, −0.5)", "least_direct_gap_eV": 2.67, "least_direct_gap_at": "zone-boundary point k = (0.5, 0.5, −0.5)", "band_gap_with_spin_orbit_eV": 2.49, "least_direct_gap_with_spin_orbit_eV": 2.6}, "ground_state": {"method": "r²SCAN", "program": "dft", "energy_above_hull_meV_per_atom": 58, "band_gap_eV": 1.98, "band_gap_with_spin_orbit_eV": 1.91, "magnetic_order": "none"}, "run_times": {"this_property": ["HSE06 single point with band energies, 2 runs (15 atoms, bands at 1 k-point): 19 s (16 k-points) and 82 s (48 k-points) on 16 vCPUs.", "HSE06+SOC single point with band energies (15 atoms, 16 k-points, bands at 1 k-point): 4.0 min on 16 vCPUs (Intel Xeon).", "Together these used 91 vCPU-minutes."]}}